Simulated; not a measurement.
{"formula": "ScZrFeSi2", "space_group": "C2/m", "property": "orbital make-up of the electronic states", "method": {"name": "r²SCAN, with Löwdin's projections of the states", "program": "our DFT code", "known_error": "In our tests on 61 crystals, our DFT code and VASP agreed within 0.05 eV on a centre and 1 point on a share nine times in ten, but another choice of orbitals often changes a share by 10 to 60% of itself, and typically moves a centre by 0.1 eV, or by 0.3 for an early metal's d and 0.7 for a metal's p."}, "notes": ["Our DFT code projects the states on free atoms' orbitals, made orthogonal by Löwdin's method, and our own script averages over energy, so counts and shares are approximate.", "A shell's centre is the mean energy of the middle 80% of its filled states, over all its element's atoms, and its marks are the means around their 10% and 90% points. Its count includes its share of the bonds, so a formally empty shell has one too.", "Energies are from the Fermi level, and states are counted down to −12 eV, or −17 for Sc 3d, Zr 4d and Si 3p. A shell may have gaps between its marks, so its centre is a mean and needn't be a level. Weight in a distant band can pull a mark far out, and the centre too.", "Densities of states are of both spins, and are converged to about 5%, except beside narrow peaks and in dips. Those at the Fermi level are averaged over about 0.1 eV, so beside a steep edge they take in its tail.", "The rest of the states lies in shells that aren't named, such as most elements' outer s, or in no orbital, as between the atoms. Most metals' empty p shells aren't projected on, so their neighbours' counts and shares take in part of that weight.", "The d shell of Sc is wide enough to take in part of the neighbours' states, so its weight in the filled states and at the Fermi level can be too high.", "The remaining notes are on the crystal's structure and ground state.", "r²SCAN puts the magnetic metals Cr, Fe and Co too low in energy beside many of their compounds, so one that has been made can seem unstable, most of all where that element is among its competing phases.", "r²SCAN can give a metal moments that are too large, or that the real one lacks, and can choose the wrong order."], "caution": "The crystal's structure or ground state is in some doubt; see the notes after the results.", "structure": {"cell": {"a": 9.917, "b": 3.957, "c": 9.539, "beta": 118.49}, "sites": [["Sc", "4i", 0.1878, 0, 0.1021], ["Zr", "4i", -0.0028, 0, 0.675], ["Fe", "4i", 0.2775, 0, 0.6295], ["Si", "4i", 0.3551, 0, 0.4303], ["Si", "4i", 0.488, 0, 0.1213]], "relaxed_in": "r²SCAN", "starting_structure": "a calculated one from the Open Quantum Materials Database"}, "values": {"filled_shells": {"Sc 3d": {"electrons_per_atom": 1.9, "centre_eV": -1.71, "lower_mark_eV": -5.6, "upper_mark_eV": -0.2}, "Zr 4d": {"electrons_per_atom": 3.2, "centre_eV": -2.41, "lower_mark_eV": -6.4, "upper_mark_eV": -0.5}, "Fe 3d": {"electrons_per_atom": 6.9, "centre_eV": -2.26, "lower_mark_eV": -4.1, "upper_mark_eV": -0.7}, "Si 3p": {"electrons_per_atom": 3.1, "centre_eV": -3.3, "lower_mark_eV": -6.1, "upper_mark_eV": -1.3}}, "states_at_the_fermi_level_per_eV_per_atom": 0.49, "mean_states_per_eV_per_atom_in_ranges_from_the_fermi_level": {"−1.5 to 0 eV": 0.71, "−0.3 to 0 eV": 0.57, "0 to 0.3 eV": 0.51, "0 to 1.5 eV": 0.59}, "shares_at_the_fermi_level_percent": {"Sc 3d": 34, "Fe 3d": 27, "Zr 4d": 21, "Si 3p": 10, "the rest": 9}, "states_at_the_fermi_level_per_eV_per_atom_of_its_element": {"Sc 3d": 0.82, "Zr 4d": 0.5, "Fe 3d": 0.65, "Si 3p": 0.12}}, "ground_state": {"method": "r²SCAN", "program": "our DFT code", "energy_above_hull_meV_per_atom": 23, "magnetic_order": "antiferromagnetic"}, "notes_on_the_results": {"notes": ["Within 1.5 eV of the Fermi level the density of states, per eV and atom and averaged over about 0.1 eV, is highest (0.92) at −1.05 eV. Within 1.5 eV of the Fermi level it is lowest (0.48) at +0.05 eV.", "The remaining notes are on the crystal's structure and ground state.", "In its magnetic order, a distortion shifts atoms by up to 0.04 Å, which is averaged out in the structure that is given."]}, "run_times": {"this_property": ["Our DFT code, r²SCAN single point with density of states (20 atoms, 175 k-points, 936-point k-mesh for the density of states, spin-polarised): 2.6 min on 16 vCPUs (AMD EPYC)."]}}